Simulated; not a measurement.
{"formula": "Sm3Si6N11", "space_group": "P4bm", "property": "band gap under pressure", "method": {"name": "r²SCAN, from cells of slightly less and more volume with the shape and atoms relaxed, at 0 K", "program": "our DFT code", "known_error": "In our tests of r²SCAN on nine mostly stiff crystals without moments, the gap's dE/d ln V was on average 1.0 eV from the measured one and its dE/dP 7 meV per GPa, though a soft crystal's error per GPa can be many times that; none of those tests used our PAW files with 4f in the core."}, "notes": ["With 4f held in the core, the band edges are those of the other electrons, and the real crystal may have a 4f level between them.", "The remaining notes are on the crystal's structure and ground state.", "Sm is calculated as trivalent, with its 4f electrons held in the core, so their moment and levels are left out. Its PAW file is pslibrary's, regenerated with an added f projector that was set by agreement with VASP.", "Sm's empty 4f level may really lie below the conduction band, and narrow the gap.", "The gap in r²SCAN is usually too narrow, unless a real 4f level lies inside it."], "caution": "Some of these results are doubtful; see the notes after them.", "structure": {"cell": {"a": 10.004, "c": 4.854}, "sites": [["Sm", "2a", 0, 0, 0], ["Sm", "4c", 0.1821, 0.6821, 0.0159], ["Si", "4c", 0.3819, 0.8819, 0.0605], ["Si", "8d", 0.0793, 0.2088, 0.5494], ["N", "2b", 0.5, 0, 0.0907], ["N", "4c", 0.3472, 0.8472, 0.7134], ["N", "8d", 0.0773, 0.2271, 0.1958], ["N", "8d", 0.0796, 0.8199, 0.6651]], "relaxed_in": "r²SCAN", "starting_structure": "a calculated one from the Materials Project"}, "values": {"gap_slope_with_pressure_meV_per_GPa": null, "gap_slope_with_log_volume_eV": null, "least_direct_gap_slope_with_log_volume_eV": -2.26, "hydrostatic_bulk_modulus_GPa": 159}, "ground_state": {"method": "r²SCAN", "program": "our DFT code", "energy_above_hull_meV_per_atom": 0, "band_gap_eV": 3.44, "magnetic_order_without_4f_moments": "none"}, "notes_on_the_results": {"notes": ["With 2% less and more volume (steps of 0.02 in ln V), and the shape and atoms relaxed, the pressure changes by +3.25 and −3.10 GPa, which is a bulk modulus of 159 GPa. Each 1% of volume changes a by 0.31% and c by 0.38%.", "The r²SCAN gap changes by +25 meV when squeezed and by −44 meV when stretched. Those make no single slope, as the bottom of the conduction bands moves to another k-point when squeezed. The squeezed side alone gives a dE/d ln V of −1.23 eV and the stretched side −2.18, and neither counts as a result.", "The least direct gap changes by +47 meV when squeezed and by −44 meV when stretched, so its dE/d ln V is −2.26 eV and its dE/dP is 14.3 meV per GPa."]}, "run_times": {"this_property": ["Our DFT code, r²SCAN relaxation in a fixed cell, 5 runs (40 atoms, 80 k-points): from 33 s (3 steps) to 52 s (4 steps) on 16 vCPUs (AMD EPYC), summing to 3.6 min.", "Our DFT code, r²SCAN single point with band energies, 3 runs (40 atoms, 24 k-points): from 12 s (bands at 12 k-points) to 22 s (bands at 41 k-points) on 16 vCPUs (AMD EPYC), summing to 56 s.", "Together these used 72 vCPU-minutes."]}}